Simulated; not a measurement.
{"material": "amorphous Bi₅₈Ti₁₉Te₂₃ oxide", "family": "optical oxide films and glasses", "design": {"base": "Bi", "second": "Ti", "second_percent": 19, "third": "Te", "third_percent": 23, "fourth": null, "fourth_percent": 0}, "nominal_atomic_percent": {"Bi": 21.4, "O": 63.1, "Te": 8.49, "Ti": 7.01}, "method": "One cell of this glass, which learned potentials quenched from the melt and DFT then relaxed. One cell's values scatter about the glass's. Springs kept the hot anions from pairing. So fast a quench leaves more disorder than a real glass has, and the composition may really crystallise or unmix. VASP then calculated the cells in r²SCAN+rVV10 at one k-point, without spin. A cell counts as relaxed if no force is over 0.15 eV/Å. A learned potential proposes how the ions follow a strain or a field, and directions in which it slides are pinned. That can leave one cell's modulus a fifth too high. The moduli are Voigt's averages, an upper bound. Neighbours are counted within 1.32 times the cation's usual distance to its three nearest anions, and their means are over the cations. The mean bond length averages each kind of bond's median. The formation energy is from the elements' crystals and molecules, whose runs had their own cutoff and k-meshes, with no correction. The electrons' responses are plain r²SCAN's. The spectrum is of independent electrons on a finer mesh, with the empty bands raised by HSE06's shift. Tauc's line is fitted where α is 30,000 to 200,000 per cm, and no gap is given where it ends well below the cells' lowest transitions. The index is at 633 nm, from ε∞ in a finite field, with that spectrum's dispersion.", "check_against_measurements": {"summary": "Against measurements on dense films and bulk glasses of oxides and oxynitrides, this method's mean error, and its root-mean-square error in a change, were: density 1% low and 5% (45 cases); Young's modulus 18% low and 21% (29 cases); index 1% high and 3% (34 cases); dielectric constant κ 3% low and 37% (76 cases); Tauc gap 13% low and 23% (31 cases, and 1 with no value). Over amorphous materials of all sorts, they were 1% high and 2% for 50 bond lengths, and 1% high and 13% for 53 coordination numbers. No formation energy or thermal conductivity was compared.", "properties": {"density": {"bar": "met", "least_change_taken_as_resolved": "12%"}, "Young's modulus": {"bar": "missed, with an error in a change of 21% (23% among films), against a bar of 11% and 64% for predicting no change", "least_change_taken_as_resolved": "26%"}, "refractive index": {"bar": "missed, with an error in a change of 4.1% among films, against a bar of 3.5% and 19% for predicting no change", "least_change_taken_as_resolved": "7%"}, "dielectric constant κ": {"bar": "missed, with an error in a change of 37% (45% among films), against a bar of 15% and 90% for predicting no change", "least_change_taken_as_resolved": "57%"}, "Tauc gap": {"bar": "missed, with an error in a change of 23%, against a bar of 9% and 39% for predicting no change", "least_change_taken_as_resolved": "26%"}, "mean bond length": {"bar": "missed, with an error in a change of 2.7% among films, against a bar of 2% and 22% for predicting no change", "least_change_taken_as_resolved": "4%"}, "mean coordination number": {"bar": "missed, with an error in a change of 13% (15% among films), against a bar of 10% and 69% for predicting no change", "least_change_taken_as_resolved": "17%"}}}, "atoms_in_the_cell": {"Bi": 22, "O": 65, "Te": 9, "Ti": 7}, "density_g_per_cm3": 7.082, "youngs_modulus_gpa": 43.431, "mean_coordination": 5.158, "mean_bond_length_angstrom": 2.182, "formation_energy_ev_per_atom": -1.672, "bulk_modulus_gpa": 41.773, "shear_modulus_gpa": 16.368, "hse06_gap_between_levels_at_gamma_ev": 3.752, "failures": ["It gave no response to a field. The electrons didn't reach self-consistency."], "structure_from_the_learned_potential": {"cubic_cell_side_angstrom": 11.953, "positions_angstrom": {"Bi": [[2.767, 1.615, 0.54], [3.276, 2.654, 8.385], [0.34, 4.256, 8.093], [9.266, 2.71, 9.116], [0.083, 0.652, 10.464], [6.263, 8.855, 8.633], [8.02, 2.492, 1.68], [3.827, 11.375, 5.428], [11.764, 7.45, 9.226], [5.956, 4.537, 7.549], [11.098, 10.867, 7.264], [2.062, 5.606, 11.205], [7.934, 5.975, 10.348], [4.434, 3.068, 4.512], [3.07, 10.529, 10.107], [10.469, 7.006, 2.239], [10.926, 4.235, 0.083], [6.327, 0.242, 11.206], [3.987, 7.462, 3.584], [9.191, 6.067, 7.324], [0.87, 9.273, 4.18], [10.691, 0.721, 2.316]], "O": [[1.814, 4.67, 1.676], [9.808, 6.707, 9.322], [11.843, 7.508, 0.392], [10.163, 2.318, 0.873], [7.968, 0.388, 1.315], [6.278, 1.584, 2.997], [0.767, 9.073, 7.255], [0.204, 5.31, 9.985], [11.29, 5.111, 2.706], [1.319, 6.859, 3.505], [7.987, 4.588, 8.563], [7.437, 7.114, 8.461], [10.488, 9.458, 4.855], [5.032, 11.088, 9.889], [9.351, 4.15, 10.7], [2.694, 9.311, 2.873], [9.281, 1.841, 3.392], [5.152, 8.663, 2.104], [3.433, 4.91, 3.662], [3.898, 9.411, 0.081], [3.911, 6.513, 0.93], [8.666, 10.381, 6.833], [6.649, 2.544, 6.67], [7.127, 5.364, 5.831], [11.435, 2.604, 9.638], [0.652, 1.641, 2.872], [7.053, 2.7, 11.283], [4.765, 1.619, 11.755], [1.475, 11.306, 4.791], [8.341, 7.842, 5.618], [8.257, 6.807, 3.133], [9.568, 5.85, 0.751], [5.183, 2.76, 9.233], [0.456, 11.788, 8.636], [7.661, 9.943, 9.981], [2.39, 0.718, 10.416], [5.448, 7.869, 10.402], [0.009, 10.175, 11.265], [2.975, 1.48, 4.835], [11.053, 0.51, 4.722], [11.866, 9.726, 2.154], [6.083, 11.851, 5.754], [4.3, 0.889, 7.371], [6.766, 7.06, 0.666], [3.484, 9.723, 7.923], [9.735, 11.852, 10.211], [3.082, 4.916, 9.321], [11.771, 6.277, 7.446], [2.9, 8.705, 5.426], [5.913, 5.861, 3.232], [3.495, 3.873, 11.824], [10.354, 9.463, 8.866], [2.777, 7.383, 10.114], [0.32, 2.423, 5.787], [5.687, 4.364, 1.002], [4.667, 11.244, 3.406], [3.889, 3.698, 6.61], [5.64, 11.221, 1.129], [4.679, 6.987, 7.893], [10.262, 3.916, 7.548], [9.959, 1.098, 7.131], [2.735, 11.515, 1.172], [5.65, 5.17, 10.209], [5.649, 7.867, 4.977], [3.816, 2.762, 2.32]], "Te": [[0.869, 9.139, 0.623], [6.216, 0.849, 7.379], [7.213, 5.657, 1.835], [6.589, 11.711, 2.753], [8.651, 9.664, 5.129], [1.188, 4.98, 3.44], [9.498, 10.016, 10.485], [2.5, 8.256, 7.235], [10.326, 2.105, 5.587]], "Ti": [[4.313, 6.455, 9.515], [7.007, 6.769, 4.708], [3.886, 4.444, 1.675], [3.88, 10.287, 1.809], [5.443, 3.451, 11.122], [1.093, 1.155, 4.539], [4.967, 7.877, 0.417]]}}, "structure_relaxed_by_dft": {"cubic_cell_side_angstrom": 11.864, "positions_angstrom": {"Bi": [[2.746, 1.633, 0.561], [3.211, 2.569, 8.339], [0.334, 4.193, 8.062], [9.127, 2.679, 9.114], [0.089, 0.666, 10.411], [6.212, 8.824, 8.515], [7.997, 2.475, 1.598], [3.773, 11.272, 5.383], [11.687, 7.417, 9.149], [5.885, 4.507, 7.515], [10.987, 10.808, 7.211], [2.069, 5.572, 11.169], [7.833, 5.984, 10.267], [4.446, 3.03, 4.529], [3.045, 10.523, 10.019], [10.465, 6.968, 2.271], [10.863, 4.221, 0.084], [6.345, 0.216, 11.098], [3.939, 7.42, 3.578], [9.133, 5.993, 7.241], [0.839, 9.181, 4.2], [10.616, 0.676, 2.315]], "O": [[1.833, 4.611, 1.663], [9.723, 6.678, 9.246], [11.776, 7.428, 0.402], [10.147, 2.244, 0.809], [7.933, 0.331, 1.285], [6.267, 1.588, 2.928], [0.744, 9.022, 7.122], [0.194, 5.289, 9.95], [11.226, 5.008, 2.69], [1.281, 6.773, 3.486], [7.913, 4.523, 8.512], [7.34, 7.031, 8.332], [10.382, 9.442, 4.862], [5.029, 11.014, 9.721], [9.207, 4.136, 10.697], [2.661, 9.266, 2.847], [9.216, 1.851, 3.351], [5.113, 8.619, 2.09], [3.438, 4.86, 3.648], [3.9, 9.348, 0.03], [3.898, 6.469, 0.875], [8.517, 10.243, 6.846], [6.571, 2.514, 6.595], [7.044, 5.302, 5.759], [11.334, 2.639, 9.65], [0.674, 1.621, 2.872], [7.026, 2.604, 11.125], [4.75, 1.583, 11.669], [1.425, 11.217, 4.818], [8.314, 7.76, 5.572], [8.207, 6.806, 3.107], [9.47, 5.843, 0.791], [5.159, 2.7, 9.133], [0.488, 11.737, 8.561], [7.613, 9.87, 9.934], [2.402, 0.867, 10.269], [5.443, 7.801, 10.299], [0.025, 10.075, 11.191], [2.927, 1.472, 4.834], [10.943, 0.524, 4.734], [11.754, 9.624, 2.137], [6.05, 11.759, 5.682], [4.266, 0.85, 7.296], [6.76, 7.017, 0.66], [3.421, 9.673, 7.858], [9.66, 11.779, 10.154], [3.066, 4.866, 9.268], [11.666, 6.214, 7.372], [2.883, 8.633, 5.393], [5.879, 5.843, 3.174], [3.495, 3.824, 11.736], [10.277, 9.417, 8.851], [2.752, 7.362, 10.012], [0.27, 2.437, 5.802], [5.698, 4.293, 0.967], [4.599, 11.227, 3.333], [3.842, 3.683, 6.563], [5.606, 11.124, 1.106], [4.575, 6.992, 7.801], [10.167, 3.845, 7.503], [9.828, 1.079, 7.113], [2.652, 11.374, 1.029], [5.614, 5.114, 10.115], [5.606, 7.855, 4.969], [3.821, 2.713, 2.301]], "Te": [[0.894, 9.059, 0.638], [6.177, 0.823, 7.314], [7.245, 5.644, 1.836], [6.542, 11.626, 2.726], [8.544, 9.591, 5.122], [1.201, 4.893, 3.417], [9.43, 9.952, 10.458], [2.465, 8.188, 7.192], [10.202, 2.111, 5.591]], "Ti": [[4.266, 6.422, 9.432], [6.937, 6.725, 4.676], [3.941, 4.397, 1.677], [3.853, 10.227, 1.759], [5.412, 3.384, 11.003], [1.06, 1.161, 4.557], [4.97, 7.831, 0.396]]}}, "run_times": ["melt and quench on the learned potential PET-MAD-S 1.6 (with VASP's single points, to correct its pressure), 6 runs (100 to 103 atoms): 4,706 to 9,519 s each on 4 vCPUs (Intel Xeon).", "r²SCAN+rVV10 relaxation in VASP, 6 runs (100 to 103 atoms): 691 to 4,310 s each on 16 vCPUs (AMD EPYC, Intel Xeon).", "r²SCAN response to a field in VASP, with no result, 2 runs: 4,084 to 8,685 s each on 16 vCPUs (AMD EPYC).", "r²SCAN+rVV10 elastic constants in VASP, 6 runs (100 to 103 atoms): 1,438 to 1,791 s each on 16 vCPUs (AMD EPYC, Intel Xeon).", "HSE06 levels in VASP, 4 runs (100 to 103 atoms): 359 to 458 s each on 16 vCPUs (AMD EPYC, Intel Xeon).", "r²SCAN optical spectrum in VASP, 4 runs (100 to 103 atoms): 449 to 1,057 s each on 16 vCPUs (AMD EPYC, Intel Xeon).", "r²SCAN response to a field in VASP, 2 runs (100 to 103 atoms): 699 to 3,877 s each on 16 vCPUs (AMD EPYC, Intel Xeon).", "r²SCAN response to a field in VASP (again, by damped steps, as the Born charges had missed their sum rule) (100 atoms): 4,038 s on 16 vCPUs (AMD EPYC).", "r²SCAN+rVV10 force constants in VASP (100 atoms): 1,098 s on 16 vCPUs (Intel Xeon).", "r²SCAN response to a field in VASP (again, by damped steps, as the Born charges had missed their sum rule), with no result: 2,498 s on 16 vCPUs (AMD EPYC)."]}